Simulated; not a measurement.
{"formula": "Ba2InN", "space_group": "Cmcm", "property": "plasma frequency and Fermi velocity", "method": {"name": "r²SCAN+rVV10", "program": "The DFT code and BoltzTraP2 26.3.1", "known_error": "In our tests on 28 metals, its plasma frequencies missed the measured ones by 13% in the median and were mostly too high, most of all in the magnets Fe and FeSn, at 1.7 and 2.6 times the measured."}, "notes": ["BoltzTraP2 interpolated the bands from 2810 irreducible k-points. The sums over the Fermi surface are at 300 K, without spin–orbit coupling. The plasma frequency is Drude's, unscreened. All electrons are taken to have one mean free path λ, which isn't calculated. Correlations that make electrons heavier are left out."], "structure": {"cell": {"a": 3.784, "b": 22.007, "c": 5.667}, "sites": [["Ba", "4c", 0, 0.1141, 0.25], ["Ba", "4c", 0, 0.285, 0.25], ["In", "4c", 0, 0.465, 0.25], ["N", "4c", 0, 0.6987, 0.25]], "relaxed_in": "r²SCAN+rVV10", "starting_structure": "a calculated one from the Alexandria database"}, "values": {"plasma_frequency_eV": 2.13, "rms_fermi_velocity_1e5_m_per_s": 3.57, "resistivity_times_mean_free_path_1e-16_ohm_m2": 44.1, "lowest_plasma_frequency_eV": 1.37, "highest_plasma_frequency_eV": 3.1, "resistivity_times_mean_free_path_along_best_axis_1e-16_ohm_m2": 24.2, "resistivity_times_mean_free_path_along_worst_axis_1e-16_ohm_m2": 89.0}, "ground_state": {"method": "r²SCAN+rVV10", "program": "dft", "energy_above_hull_meV_per_atom": 82, "magnetic_order": "none"}, "notes_on_the_results": {"notes": ["The plasma frequency is 3.10 eV along a, 1.47 along b and 1.37 along c, with a root mean square of 2.13. On their own k-mesh, these sums have 0.40 states per eV and atom at the Fermi level.", "The resistivity times λ is 24.2 × 10⁻¹⁶ Ω m² along a, 64.7 along b and 89.0 along c, with a harmonic mean of 44.1."]}, "run_times": {"this_property": ["r²SCAN+rVV10 single point with band energies, 9 runs (8 atoms, 288 k-points): from 9 s (bands at 68 k-points) to 45 s (bands at 2,810 k-points) on 16 vCPUs (AMD EPYC), summing to 2.4 min.", "BoltzTraP2, band interpolation and Boltzmann transport, 5 runs (8 atoms, 4 bands): from 4 s (68 irreducible k-points) to 67 s (2,810 irreducible k-points) on 4 vCPUs (AMD EPYC), summing to 94 s.", "Together these used 45 vCPU-minutes."]}}